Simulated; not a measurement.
{"formula": "RbCo2PdBr8", "space_group": "P-1", "property": "electric field gradients and quadrupole couplings", "method": {"name": "r²SCAN+U+rVV10 (U = 2.3 eV on Co)", "program": "dft", "known_error": "In our tests on 74 crystals, none a known magnet or with a U, 83 quadrupole couplings lay typically 10% from the measured ones, but small ones can be far off, and in four salts with nearly degenerate d orbitals Fe's Mössbauer splittings were mostly 1.6 to 3 times too large."}, "notes": ["The gradients are for atoms at rest. Vzz is the tensor's principal value of largest size. A coupling is the size of eQVzz/h, for the isotope's tabulated quadrupole moment Q (Stone, IAEA, INDC(NDS)-0833, 2021). A site's number counts its element's sites in the structure's order.", "The gradients are those of the magnetic state, whose order, uneven filling of the orbitals or slight distortion can give a site a gradient or an asymmetry that the structure's symmetry forbids. Where it makes a site's atoms differ, the largest is given. An NQR line leaves out the hyperfine field of that order, which would split it.", "The remaining notes are on the crystal's structure and ground state.", "r²SCAN+U+rVV10 can choose the wrong magnetic order, or give one to a crystal that really has none."], "caution": "Some of these results are doubtful; see the notes after them.", "structure": {"cell": {"a": 6.423, "b": 6.448, "c": 10.018, "alpha": 72.07, "beta": 74.22, "gamma": 61.82}, "sites": [["Rb", "1a", 0, 0, 0], ["Co", "2i", 0.2465, 0.2301, 0.2712], ["Pd", "1h", 0.5, 0.5, 0.5], ["Br", "2i", 0.1345, 0.786, 0.6655], ["Br", "2i", 0.2215, 0.5721, 0.3418], ["Br", "2i", 0.3285, 0.3202, 0.0226], ["Br", "2i", 0.42, 0.1503, 0.6535]], "relaxed_in": "r²SCAN+U+rVV10 (U = 2.3 eV on Co)", "starting_structure": "a calculated one from the Alexandria database"}, "values": {"sites": {"Rb": {"Vzz_1e21_V_per_m2": 2.79, "asymmetry": 0.34, "isotope": "87Rb", "quadrupole_coupling_size_MHz": 9.02, "highest_NQR_line_MHz": 4.6}, "Co": {"Vzz_1e21_V_per_m2": -1.3, "asymmetry": 0.67, "isotope": "59Co", "quadrupole_coupling_size_MHz": 13.2, "highest_NQR_line_MHz": 2.7}, "Pd": {"Vzz_1e21_V_per_m2": null}, "Br1": {"Vzz_1e21_V_per_m2": 28.7, "asymmetry": 0.93, "Vzz_axis": "at 39° to its shortest bond (to Co)", "isotope": "79Br", "quadrupole_coupling_size_MHz": 214, "highest_NQR_line_MHz": 122}, "Br2": {"Vzz_1e21_V_per_m2": 41.3, "asymmetry": 0.69, "Vzz_axis": "towards a neighbouring Pd", "isotope": "79Br", "quadrupole_coupling_size_MHz": 308, "highest_NQR_line_MHz": 166}, "Br3": {"Vzz_1e21_V_per_m2": 21.4, "asymmetry": 0.12, "Vzz_axis": "towards a neighbouring Co", "isotope": "79Br", "quadrupole_coupling_size_MHz": 159, "highest_NQR_line_MHz": 79.9}, "Br4": {"Vzz_1e21_V_per_m2": 41.8, "asymmetry": 0.71, "Vzz_axis": "towards a neighbouring Pd", "isotope": "79Br", "quadrupole_coupling_size_MHz": 312, "highest_NQR_line_MHz": 169}}}, "ground_state": {"method": "r²SCAN+U+rVV10", "program": "dft", "energy_above_hull_meV_per_atom": 92, "magnetic_order": "ferrimagnetic"}, "notes_on_the_results": {"notes": ["In 10²¹ V/m², Vzz comes out as −9.37 (asymmetry 0.03) at Pd. That isn't given as a value, since it's what is left of large parts that cancel, on which our codes have disagreed.", "By Löwdin's projections, Br1's p orbital along the axis of Vzz holds 1.68 electrons, and the two across it 1.90 each on average; Br2's p orbital along the axis of Vzz holds 1.57 electrons, and the two across it 1.90 each on average; Br4's p orbital along the axis of Vzz holds 1.57 electrons, and the two across it 1.90 each on average. These counts move charge from anions to cations, so they compare only between sites with like neighbours, and to about 0.03 electron. In our tests such counts followed large changes of a gradient, but not always those of about 10%.", "Where the asymmetry is near 1, Vzz's sign and axis say little.", "The remaining notes are on the crystal's structure and ground state.", "The crystal's relaxation began in space group R-3 with 12 atoms in the primitive cell, and didn't keep that symmetry.", "The electrons with a U may settle in several states, and this is the lowest that a search found in this cell.", "The crystal has moments on Pd, which has no U, and in our tests on such compounds so narrow a gap in r²SCAN+U+rVV10 was typically a seventh of HSE06's."]}, "run_times": {"this_property": ["r²SCAN+U+rVV10 single point with electric field gradients (24 atoms, 128 k-points, spin-polarised): 5.4 min on 16 vCPUs (Intel Xeon).", "r²SCAN+U+rVV10 single point (24 atoms, 128 k-points, spin-polarised): 5.1 min on 16 vCPUs (Intel Xeon).", "Together these used 2.8 vCPU-hours."]}}